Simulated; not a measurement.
{"formula": "TaRhPd", "space_group": "Cmcm", "property": "electric field gradients and quadrupole couplings", "method": {"name": "r²SCAN", "program": "our DFT code", "known_error": "In our tests on 74 crystals, 83 quadrupole couplings of various elements lay typically 10% from the measured ones, and within 25% four times in five, though small ones can be far off."}, "notes": ["The gradients are for atoms at rest. Vzz is the tensor's principal value of largest size. A coupling is the size of eQVzz/h, for the isotope's tabulated quadrupole moment Q (Stone, IAEA, INDC(NDS)-0833, 2021).", "Spin–orbit coupling is left out, which can move the gradients at and beside Ta. In our tests it moved some heavy elements' by next to nothing, and Bi's in Bi₂Se₃ by over half.", "The gradient at Pd is what is left of large parts that cancel. In our repeats of gradients over 0.3 × 10²¹ V/m² that passed our other checks, our DFT code's and VASP's sizes differed by over a quarter at 3 of 36 sites of Pd and 12 of 55 of Pt."], "caution": "Some of these results are doubtful; see the notes after them.", "structure": {"cell": {"a": 3.203, "b": 13.462, "c": 4.282}, "sites": [["Ta", "4c", 0, 0.0987, 0.25], ["Rh", "4c", 0, 0.4351, 0.25], ["Pd", "4c", 0, 0.7617, 0.25]], "relaxed_in": "r²SCAN", "starting_structure": "a calculated one from the Alexandria database"}, "values": {"sites": {"Ta": {"Vzz_1e21_V_per_m2": -4.45, "asymmetry": 0.49, "isotope": "181Ta", "quadrupole_coupling_size_MHz": 341, "highest_NQR_line_MHz": 71.3}, "Rh": {"Vzz_1e21_V_per_m2": 10.5, "asymmetry": 0.13}, "Pd": {"Vzz_1e21_V_per_m2": 7.85, "asymmetry": 0.31, "Vzz_axis": "along b", "isotope": "105Pd", "quadrupole_coupling_size_MHz": 125, "highest_NQR_line_MHz": 36.9}}}, "ground_state": {"method": "r²SCAN", "program": "our DFT code", "energy_above_hull_meV_per_atom": 9, "magnetic_order": "none"}, "notes_on_the_results": {"notes": ["By Löwdin's projections, Pd's d orbitals hold 9.25 electrons, and dxy + dx²−y² − (dxz + dyz)/2 − dz² is +0.08, with z along the axis of Vzz. These counts move charge from anions to cations, so they compare only between sites with like neighbours, and to about 0.03 electron. A positive imbalance makes Vzz more positive, but uneven p orbitals, which aren't counted, often outweigh it.", "At Ta and Rh, a coarser mesh of k-points may change the gradient by up to a quarter, or by 0.04 × 10²¹ V/m² where it is small."]}, "run_times": {"this_property": ["Our DFT code, r²SCAN single point with electric field gradients (6 atoms, 4,500 k-points): 17 s on 16 vCPUs (AMD EPYC).", "Our DFT code, r²SCAN single point with electric field gradients (6 atoms, 1,980 k-points): 35 s on 4 vCPUs (AMD EPYC).", "Our DFT code, r²SCAN single point (6 atoms, 960 k-points): 21 s on 4 vCPUs (AMD EPYC).", "Together these used 8.3 vCPU-minutes."]}}